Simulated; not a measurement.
{"formula": "Ca3GaN3", "space_group": "P6_3/m", "property": "orbital make-up of the electronic states", "method": {"name": "r²SCAN, with Löwdin's projections of the states", "program": "our DFT code", "known_error": "In our tests on 61 crystals, our DFT code and VASP agreed within 0.05 eV on a centre and 1 point on a share nine times in ten, but another choice of orbitals often changes a share by 10 to 60% of itself, and typically moves a centre by 0.1 eV, or by 0.3 for an early metal's d and 0.7 for a metal's p."}, "notes": ["Our DFT code projects the states on free atoms' orbitals, made orthogonal by Löwdin's method, and our own script averages over energy, so counts and shares are approximate.", "A shell's centre is the mean energy of the middle 80% of its filled states, over all its element's atoms, and its marks are the means around their 10% and 90% points. Its count includes its share of the bonds, so a formally empty shell has one too.", "Energies are from the valence-band top, and states are counted down to −12 eV, or −17 for Ga 4s. A shell may have gaps between its marks, so its centre is a mean and needn't be a level. Weight in a distant band can pull a mark far out, and the centre too.", "The shares of the highest filled and the lowest empty state are means over any states that are degenerate with them. Those within 0.3 eV can differ, since a flatter band nearby can outweigh that state.", "The empty d shell of Ca is projected on for the shares, and not for the counts.", "The d shell of Ca is wide enough to take in part of the neighbours' states, so its weight in the filled states can be too high.", "The remaining notes are on the crystal's structure and ground state.", "The gap in r²SCAN is typically 20 to 30% too narrow, by our tests."], "caution": "Some of these results are doubtful; see the notes after them.", "values": {"filled_shells": {"Ga 4s": {"electrons_per_atom": 0.9, "centre_eV": -7.25, "lower_mark_eV": -13.5, "upper_mark_eV": -4.5}, "Ga 4p": {"electrons_per_atom": 1.5, "centre_eV": -3.57, "lower_mark_eV": -11.9, "upper_mark_eV": -1.7}, "N 2p": {"electrons_per_atom": 4.6, "centre_eV": -1.27, "lower_mark_eV": -3.3, "upper_mark_eV": -0.3}}, "shares_within_0.3_eV_of_the_valence_band_top_percent": {"N 2p": 86, "Ca 3d": 9, "the rest": 4}, "shares_within_0.3_eV_of_the_conduction_band_bottom_percent": {"Ca 3d": 19, "N 2p": 12, "Ga 4s": 3, "the rest": 66}, "shares_of_the_highest_filled_state_percent": {"N 2p": 91, "Ca 3d": 5, "Ga 4p": 1, "the rest": 3}, "shares_of_the_lowest_empty_state_percent": {"Ca 3d": 19, "N 2p": 6, "Ga 4s": 3, "the rest": 72}}, "structure": {"cell": {"a": 7.157, "c": 5.05}, "sites": [["Ca", "6h", 0.3515, 0.069, 0.25], ["Ga", "2c", "1/3", "2/3", 0.25], ["N", "6h", 0.0832, 0.6934, 0.25]], "relaxed_in": "r²SCAN", "starting_structure": "a calculated one from the Materials Project"}, "ground_state": {"method": "r²SCAN", "program": "our DFT code", "energy_above_hull_meV_per_atom": 0, "magnetic_order": "none"}, "notes_on_the_results": {"notes": ["What a shell has below the lowest energy that is counted, as in the 2s bands of N, O and F, is left out, so its count can be short. That limit may run through a band here, so the marks and centres of Ga 4p may depend on it.", "The rest of the states lies in shells that aren't named, such as most elements' outer s, or in no orbital, as between the atoms. At the conduction-band bottom it is so large that the named shells are a poor description. Most metals' empty p shells aren't projected on, so their neighbours' counts and shares take in part of that weight.", "The remaining notes are on the crystal's structure and ground state.", "Learned potentials relaxed some other structures of this formula and put them higher, and DFT didn't calculate them, so one may still be lower."]}, "run_times": {"this_property": ["Our DFT code, r²SCAN single point with density of states, 2 runs (14 atoms, 80 k-points, 891-point k-mesh for the density of states): 9 to 10 s each on 16 vCPUs (AMD EPYC).", "Of these, the runs added for the analysis of the shells (methods run: r²SCAN) used 2.7 vCPU-minutes.", "Of these, the runs added for the analysis of the band edges (methods run: r²SCAN) used 2.4 vCPU-minutes.", "A calculation may also rest on runs that weren't added for it."]}}